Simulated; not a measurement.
{"formula": "Ca3MoN4", "space_group": "Pnma", "property": "effective masses", "method": {"name": "r²SCAN without spin–orbit coupling or phonons, as the bare bands' conductivity masses, averaged over each edge's carriers at 300 K", "program": "The DFT code and BoltzTraP2 26.3.1", "known_error": "In our tests against HSE06 with spin–orbit coupling, r²SCAN's mean masses were 8% off for the electrons of 12 semiconductors and 13% off for the holes of nine, which were mostly too light."}, "notes": ["A carrier's mass is the harmonic mean over directions.", "The distance to the next band is the least at one k-point, among the states within 0.1 eV of the edge.", "Coordinates of k are in the reciprocal axes of the conventional cell.", "The remaining notes are on the crystal's structure and ground state.", "The gap in r²SCAN is typically 20 to 30% too narrow, by our tests."], "caution": "The crystal's structure or ground state is in some doubt; see the notes after the results.", "values": {"electron_mass_mₑ": 0.89, "electron_masses_by_direction_mₑ": {"along c": 0.46, "along a": 1.2, "along b": 2.7}, "electron_density_of_states_mass_mₑ": 1.1, "effective_density_of_conduction_states_at_300_K_per_cm3": 3e+19, "conduction_bottom_at": "Γ", "distance_to_the_next_conduction_band_eV": 0.29, "hole_mass_mₑ": 2.2, "hole_masses_by_direction_mₑ": {"along b": 1.0, "along a": 3.1, "along c": 22}, "hole_density_of_states_mass_mₑ": 4.8, "effective_density_of_valence_states_at_300_K_per_cm3": 2.6e+20, "valence_top_at": "zone-boundary point k = (0.5, 0, 0)", "distance_to_the_next_valence_band_eV": 0.0}, "structure": {"cell": {"a": 6.286, "b": 7.887, "c": 9.272}, "sites": [["Ca", "4c", 0.1736, 0.25, -0.0681], ["Ca", "8d", 0.1374, 0.4774, 0.2062], ["Mo", "4c", 0.1485, 0.25, 0.4843], ["N", "4c", 0.0663, 0.25, 0.6828], ["N", "4c", 0.4124, 0.25, 0.1383], ["N", "8d", 0.1896, 0.5613, 0.9417]], "relaxed_in": "r²SCAN", "starting_structure": "a guess, made by putting other elements into a known structure and scaling its cell"}, "ground_state": {"method": "r²SCAN", "program": "dft", "energy_above_hull_meV_per_atom": 68, "magnetic_order": "none"}, "notes_on_the_results": {"notes": ["Two bands meet at the valence top, to within 5 meV.", "The remaining notes are on the crystal's structure and ground state.", "The crystal's relaxation moved far from the starting structure.", "The crystal lies 68 meV per atom above another structure of this formula, one from OQMD in space group Pmn2_1."]}, "run_times": {"this_property": ["r²SCAN single point with band energies, 6 runs (32 atoms, 24 k-points): from 12 s (bands at 30 k-points) to 46 s (bands at 320 k-points) on 16 vCPUs (AMD EPYC), summing to 3.0 min.", "r²SCAN single point with band energies (32 atoms, 24 k-points, bands at 1 k-point): 19 s on 4 vCPUs (AMD EPYC).", "BoltzTraP2, band interpolation and Boltzmann transport (32 atoms, 8 bands, 465 irreducible k-points): 11 s on 4 vCPUs (Intel Xeon).", "Together these used 50 vCPU-minutes."]}}